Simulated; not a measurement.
{"material": "amorphous Mg₀.₆Al₀.₄O₁.₂ on 3C-SiC", "family": "amorphous insulators on silicon, germanium and other cubic channels", "design": {"channel": "3C-SiC", "host": "Mg", "guest": "Al", "share": 0.4, "nitrogen": 0}, "what": "one periodic stack of amorphous Mg₀.₆Al₀.₄O₁.₂ and 3C-SiC(001), with two interfaces", "formula": "Al18Mg27C60O74Si70", "method": "A stack is periodic, with two abrupt interfaces on 3C-SiC(001), and has no native oxide, interlayer, hydrogen or fixed charge. Both of the channel's faces end in Si. The insulator has just enough extra anions to take the electrons of the faces' cut bonds. The insulator was melted and quenched between the faces by the learned potential PET-MAD, with every mass set to 25 u, under restraints that keep the channel whole, its back bonds free of anions, the anions apart and the film unpolarised. Then r²SCAN relaxed it for up to about eight steps at one k-point, with the channel's inner planes held, and lined up the two sides by the potentials at their atoms. The insulator's edges are medians over 6 cells of the glass alone, which PET-MAD quenched and r²SCAN relaxed. They are from PBE0 with 1/ε∞ of exact exchange, in one snapshot of PET-MAD's zero-point and 300 K vibrations. The channel's edges are HSE06's at r²SCAN's lattice, with the valence edge raised as spin–orbit coupling raises r²SCAN's. The code is our DFT code, but for the channel's lattice and spin–orbit shift and the glass's ε∞, which are VASP's.", "check_against_measurements": {"summary": "This method failed its check, against internal photoemission from one group on 12 channels and photoemission from seven groups on silicon. Between channels, a change in the insulator's conduction edge over the channel's valence edge was 0.68 eV off (root mean square), where 0.5 was allowed and predicting no change gives 0.70. A change of insulator was 0.69 eV off for electrons, against 0.64, and 0.87 for holes, against 0.92. Without silica, both were about twice as far off as predicting no change. Against internal photoemission, the conduction edges of insulators other than silica lay 0.5 eV too low on silicon, on average, and 0.5 eV too high on germanium. Barriers for holes were 0.7 eV too high on average, and Al₂O₃'s and HfO₂'s on silicon 0.9 to 2.3 eV too high. Nine of the alloy channels weren't compared, SiGe among them. The channel's gap, which the barrier for electrons subtracts, is unchecked, as are the density, the permittivity and the bonds.", "properties": {}}, "caveats": ["The potential feels no long-range field, and it sets where the ions near the interface end up, and so the interface's dipole. Melting eight pairs again in r²SCAN moved their mean barriers by up to 0.7 eV, and the standard errors leave that out.", "A stack has a gap if r²SCAN gives it over 0.3 eV at its one k-point. The others are averaged in, and the mean is unsound if they are the majority.", "By our own rule, a cell is partly crystallised if its cations' strongest Bragg peak is over half a perfect crystal's. Glassy ones have 0.15 to 0.4 of it, and some lie between.", "The hybrid's gaps of these glasses can miss those of real films by about 2 eV either way. Silica's is 9.9 eV against a measured 8.9 (Afanas'ev and Stesmans, 2000)."], "this_stack": {"electron_barrier_ev": 2.193, "hole_barrier_ev": 1.986, "r2scan_gap_at_one_k_point_ev": 2.334}, "mean_of_all_stacks": {"electron_barrier_ev": 2.461, "hole_barrier_ev": 1.717, "percent_with_a_gap": 100.0}, "partly_crystallised": false, "strongest_bragg_peak_of_the_cations": 0.19, "mean_atom_of_the_channel_faces": {"bonds_to_insulator_anions": 2.1, "bonds_to_insulator_cations": 0.0, "bonds_along_the_face": 0.0, "share_with_under_four_bonds": 0.0}, "largest_force_left_ev_angstrom": 0.144, "quench_ps": 13.8, "structure_from_learned_potential": {"lattice_angstrom": [[8.708, 4.354, 0.0], [-4.354, 8.708, 0.0], [0.0, 0.0, 30.56]], "sites_fractional": [["Si", 0.0225, 0.0112, 0.4269], ["Si", 0.3127, 0.105, 0.4234], ["Si", 0.2022, 0.4019, 0.4213], ["Si", 0.484, 0.4951, 0.4238], ["Si", 0.3924, 0.7957, 0.4226], ["Si", 0.6792, 0.8851, 0.4444], ["Si", 0.6082, 0.1969, 0.4237], ["Si", 0.9034, 0.3073, 0.4236], ["Si", 0.7773, 0.6019, 0.4442], ["Si", 0.1115, 0.7094, 0.4258], ["C", 0.2536, 0.2507, 0.3895], ["C", 0.3533, 0.9517, 0.3902], ["C", 0.4453, 0.647, 0.3894], ["C", 0.5503, 0.3489, 0.3912], ["C", 0.652, 0.0429, 0.3936], ["C", 0.7463, 0.7493, 0.3981], ["C", 0.8468, 0.459, 0.3945], ["C", 0.9575, 0.1532, 0.3918], ["C", 0.0534, 0.8561, 0.3922], ["C", 0.1496, 0.5554, 0.3905], ["Si", 0.1017, 0.2007, 0.3544], ["Si", 0.2007, 0.9015, 0.3548], ["Si", 0.2983, 0.6002, 0.354], ["Si", 0.4034, 0.3, 0.3542], ["Si", 0.5064, 0.9992, 0.3559], ["Si", 0.6041, 0.7008, 0.3576], ["Si", 0.7022, 0.4038, 0.3566], ["Si", 0.8005, 0.0963, 0.3572], ["Si", 0.8943, 0.8001, 0.3592], ["Si", 0.995, 0.5041, 0.3568], ["C", 0.15, 0.05, 0.3206], ["C", 0.45, 0.15, 0.3206], ["C", 0.35, 0.45, 0.3206], ["C", 0.65, 0.55, 0.3206], ["C", 0.55, 0.85, 0.3206], ["C", 0.85, 0.95, 0.3206], ["C", 0.75, 0.25, 0.3206], ["C", 0.05, 0.35, 0.3206], ["C", 0.95, 0.65, 0.3206], ["C", 0.25, 0.75, 0.3206], ["Si", 0.0, 0.0, 0.285], ["Si", 0.3, 0.1, 0.285], ["Si", 0.2, 0.4, 0.285], ["Si", 0.5, 0.5, 0.285], ["Si", 0.4, 0.8, 0.285], ["Si", 0.7, 0.9, 0.285], ["Si", 0.6, 0.2, 0.285], ["Si", 0.9, 0.3, 0.285], ["Si", 0.8, 0.6, 0.285], ["Si", 0.1, 0.7, 0.285], ["C", 0.25, 0.25, 0.2493], ["C", 0.35, 0.95, 0.2493], ["C", 0.45, 0.65, 0.2493], ["C", 0.55, 0.35, 0.2493], ["C", 0.65, 0.05, 0.2493], ["C", 0.75, 0.75, 0.2493], ["C", 0.85, 0.45, 0.2493], ["C", 0.95, 0.15, 0.2493], ["C", 0.05, 0.85, 0.2493], ["C", 0.15, 0.55, 0.2493], ["Si", 0.1, 0.2, 0.2137], ["Si", 0.2, 0.9, 0.2137], ["Si", 0.3, 0.6, 0.2137], ["Si", 0.4, 0.3, 0.2137], ["Si", 0.5, 1.0, 0.2137], ["Si", 0.6, 0.7, 0.2137], ["Si", 0.7, 0.4, 0.2137], ["Si", 0.8, 0.1, 0.2137], ["Si", 0.9, 0.8, 0.2137], ["Si", 1.0, 0.5, 0.2137], ["C", 0.15, 0.05, 0.1781], ["C", 0.45, 0.15, 0.1781], ["C", 0.35, 0.45, 0.1781], ["C", 0.65, 0.55, 0.1781], ["C", 0.55, 0.85, 0.1781], ["C", 0.85, 0.95, 0.1781], ["C", 0.75, 0.25, 0.1781], ["C", 0.05, 0.35, 0.1781], ["C", 0.95, 0.65, 0.1781], ["C", 0.25, 0.75, 0.1781], ["Si", 0.0, 0.0, 0.1425], ["Si", 0.3, 0.1, 0.1425], ["Si", 0.2, 0.4, 0.1425], ["Si", 0.5, 0.5, 0.1425], ["Si", 0.4, 0.8, 0.1425], ["Si", 0.7, 0.9, 0.1425], ["Si", 0.6, 0.2, 0.1425], ["Si", 0.9, 0.3, 0.1425], ["Si", 0.8, 0.6, 0.1425], ["Si", 0.1, 0.7, 0.1425], ["C", 0.25, 0.25, 0.1069], ["C", 0.35, 0.95, 0.1069], ["C", 0.45, 0.65, 0.1069], ["C", 0.55, 0.35, 0.1069], ["C", 0.65, 0.05, 0.1069], ["C", 0.75, 0.75, 0.1069], ["C", 0.85, 0.45, 0.1069], ["C", 0.95, 0.15, 0.1069], ["C", 0.05, 0.85, 0.1069], ["C", 0.15, 0.55, 0.1069], ["Si", 0.1038, 0.2031, 0.0694], ["Si", 0.1995, 0.9051, 0.0727], ["Si", 0.2969, 0.5997, 0.072], ["Si", 0.3962, 0.2987, 0.0684], ["Si", 0.5027, 0.0019, 0.0703], ["Si", 0.6015, 0.6967, 0.0735], ["Si", 0.6991, 0.397, 0.0718], ["Si", 0.7949, 0.1, 0.0698], ["Si", 0.8969, 0.8024, 0.0722], ["Si", 0.0025, 0.4991, 0.0716], ["C", 0.1521, 0.0502, 0.0345], ["C", 0.4516, 0.1476, 0.0309], ["C", 0.3406, 0.4556, 0.0322], ["C", 0.6494, 0.549, 0.0372], ["C", 0.5532, 0.8423, 0.0381], ["C", 0.8427, 0.9476, 0.0329], ["C", 0.7457, 0.2512, 0.034], ["C", 0.0545, 0.3548, 0.0314], ["C", 0.9492, 0.6517, 0.0386], ["C", 0.2473, 0.7537, 0.0389], ["Si", 0.9968, 0.0073, 0.0011], ["Si", 0.3049, 0.0789, 0.9953], ["Si", 0.187, 0.4385, 0.9911], ["Si", 0.4963, 0.5109, 0.0021], ["Si", 0.4018, 0.7918, 0.0066], ["Si", 0.6987, 0.8643, 0.9985], ["Si", 0.5942, 0.2246, 0.9934], ["Si", 0.8991, 0.2963, 0.0006], ["Si", 0.8075, 0.5812, 0.0049], ["Si", 0.0908, 0.7254, 0.0055], ["Mg", 0.7389, 0.8799, 0.7428], ["Al", 0.4782, 0.6425, 0.7339], ["O", 0.9948, 0.2065, 0.5199], ["O", 0.1395, 0.4599, 0.5467], ["O", 0.3404, 0.4464, 0.45], ["O", 0.3567, 0.5055, 0.6135], ["Mg", 0.027, 0.5026, 0.4962], ["O", 0.8719, 0.3706, 0.5765], ["O", 0.4556, 0.2544, 0.871], ["O", 0.088, 0.675, 0.7951], ["O", 0.2275, 0.7238, 0.5955], ["O", 0.733, 0.2499, 0.7235], ["Mg", 0.5424, 0.2979, 0.751], ["Mg", 0.6385, 0.5133, 0.8083], ["Mg", 0.1119, 0.7969, 0.8478], ["O", 0.6369, 0.3076, 0.8043], ["O", 0.2583, 0.9433, 0.8173], ["O", 0.27, 0.166, 0.9539], ["Al", 0.8067, 0.3248, 0.6299], ["Al", 0.1151, 0.0562, 0.8128], ["O", 0.4814, 0.1596, 0.7106], ["Al", 0.7639, 0.7075, 0.5903], ["O", 0.9937, 0.9585, 0.841], ["Mg", 0.7513, 0.4442, 0.7141], ["O", 0.6692, 0.0027, 0.4848], ["O", 0.9212, 0.9819, 0.4667], ["Al", 0.1084, 0.3196, 0.8156], ["Mg", 0.5679, 0.6698, 0.5092], ["Al", 0.6384, 0.0151, 0.9084], ["O", 0.6067, 0.5443, 0.4566], ["Mg", 0.3854, 0.8271, 0.914], ["O", 0.3803, 0.6559, 0.5281], ["Al", 0.9381, 0.6398, 0.764], ["O", 0.4478, 0.657, 0.9754], ["O", 0.9405, 0.4957, 0.7257], ["O", 0.1978, 0.1881, 0.6833], ["O", 0.0083, 0.9764, 0.6442], ["O", 0.6985, 0.9653, 0.6848], ["O", 0.0037, 0.674, 0.4645], ["Mg", 0.1411, 0.0688, 0.521], ["O", 0.933, 0.345, 0.8214], ["O", 0.8264, 0.8686, 0.5688], ["O", 0.909, 0.7724, 0.7242], ["O", 0.8307, 0.4915, 0.4885], ["Al", 0.2784, 0.6448, 0.6467], ["O", 0.1323, 0.5975, 0.975], ["O", 0.239, 0.7172, 0.8922], ["O", 0.1945, 0.4009, 0.7695], ["O", 0.3653, 0.6458, 0.7792], ["O", 0.7694, 0.0141, 0.788], ["Al", 0.6285, 0.2922, 0.8625], ["Al", 0.6512, 0.1377, 0.6869], ["O", 0.5422, 0.8106, 0.7398], ["Al", 0.3305, 0.071, 0.6943], ["O", 0.656, 0.2602, 0.5284], ["O", 0.7703, 0.7155, 0.9745], ["Al", 0.0425, 0.3111, 0.5638], ["Mg", 0.3556, 0.8525, 0.7708], ["Mg", 0.8728, 0.503, 0.851], ["O", 0.7268, 0.135, 0.8698], ["O", 0.0574, 0.3605, 0.449], ["Mg", 0.3314, 0.1038, 0.5987], ["Mg", 0.0747, 0.3168, 0.723], ["O", 0.7542, 0.8818, 0.883], ["Al", 0.2222, 0.5542, 0.798], ["O", 0.0438, 0.8611, 0.9759], ["Mg", 0.2844, 0.2778, 0.9006], ["O", 0.54, 0.377, 0.9743], ["Al", 0.7417, 0.4176, 0.536], ["Al", 0.0703, 0.1491, 0.6453], ["O", 0.2012, 0.415, 0.9374], ["Mg", 0.8203, 0.2138, 0.7837], ["Mg", 0.3786, 0.0824, 0.8487], ["O", 0.7104, 0.1708, 0.6317], ["O", 0.1401, 0.6813, 0.6788], ["Mg", 0.292, 0.8332, 0.5415], ["O", 0.0501, 0.1692, 0.7726], ["O", 0.6841, 0.4674, 0.871], ["O", 0.5788, 0.4985, 0.743], ["O", 0.8022, 0.6202, 0.8002], ["O", 0.3516, 0.0372, 0.5392], ["O", 0.5157, 0.8256, 0.4568], ["Mg", 0.795, 0.9752, 0.6273], ["O", 0.92, 0.663, 0.6141], ["O", 0.7598, 0.2457, 0.4482], ["Mg", 0.5307, 0.8517, 0.6698], ["O", 0.1458, 0.1884, 0.5926], ["O", 0.4296, 0.6595, 0.6783], ["O", 0.8526, 0.4444, 0.9758], ["O", 0.3493, 0.9183, 0.975], ["O", 0.6728, 0.5745, 0.5581], ["O", 0.6283, 0.7529, 0.6239], ["Mg", 0.8141, 0.7206, 0.91], ["Mg", 0.5233, 0.1106, 0.5135], ["O", 0.7136, 0.4616, 0.6519], ["O", 0.1907, 0.1873, 0.8473], ["Mg", 0.8135, 0.1336, 0.5031], ["O", 0.9758, 0.6209, 0.8916], ["O", 0.2542, 0.7578, 0.4506], ["O", 0.6213, 0.9032, 0.9552], ["O", 0.4544, 0.1573, 0.4516], ["O", 0.1743, 0.0616, 0.4528], ["O", 0.9487, 0.151, 0.9754], ["O", 0.4812, 0.9631, 0.8841], ["Al", 0.8145, 0.992, 0.8425], ["O", 0.1883, 0.4691, 0.8506], ["Mg", 0.5522, 0.5632, 0.6298], ["Mg", 0.0816, 0.8639, 0.7012], ["Mg", 0.0396, 0.8193, 0.5971], ["O", 0.0973, 0.882, 0.537], ["O", 0.749, 0.7475, 0.4801], ["Mg", 0.9533, 0.6192, 0.674], ["Mg", 0.9189, 0.8325, 0.51], ["Al", 0.2784, 0.5667, 0.5655], ["O", 0.9615, 0.2866, 0.6575], ["Al", 0.1477, 0.5635, 0.9014], ["O", 0.3959, 0.9954, 0.6455], ["O", 0.6407, 0.1526, 0.9499], ["O", 0.2548, 0.938, 0.7238]]}, "structure_after_r2scan": {"lattice_angstrom": [[8.708, 4.354, 0.0], [-4.354, 8.708, 0.0], [0.0, 0.0, 30.56]], "sites_fractional": [["Si", 0.0235, 0.0095, 0.4278], ["Si", 0.3135, 0.1039, 0.4236], ["Si", 0.2025, 0.4008, 0.4215], ["Si", 0.4843, 0.4947, 0.4242], ["Si", 0.3938, 0.7953, 0.423], ["Si", 0.6804, 0.8812, 0.4452], ["Si", 0.6085, 0.1961, 0.4239], ["Si", 0.9038, 0.3058, 0.4238], ["Si", 0.7771, 0.5981, 0.4452], ["Si", 0.1122, 0.7075, 0.4267], ["C", 0.2541, 0.2495, 0.3896], ["C", 0.3542, 0.9511, 0.3904], ["C", 0.4459, 0.6467, 0.3896], ["C", 0.5504, 0.3487, 0.3915], ["C", 0.6522, 0.0429, 0.3934], ["C", 0.747, 0.7481, 0.3986], ["C", 0.8471, 0.4576, 0.3947], ["C", 0.9581, 0.1513, 0.3923], ["C", 0.0538, 0.8546, 0.3927], ["C", 0.1496, 0.5544, 0.3907], ["Si", 0.1018, 0.2, 0.3549], ["Si", 0.2009, 0.9011, 0.3554], ["Si", 0.2985, 0.6003, 0.3544], ["Si", 0.4035, 0.2999, 0.3546], ["Si", 0.5067, 0.9993, 0.3561], ["Si", 0.6043, 0.7007, 0.3579], ["Si", 0.7024, 0.4033, 0.3569], ["Si", 0.8006, 0.096, 0.3576], ["Si", 0.8947, 0.7998, 0.3597], ["Si", 0.9952, 0.5036, 0.357], ["C", 0.15, 0.05, 0.3206], ["C", 0.45, 0.15, 0.3206], ["C", 0.35, 0.45, 0.3206], ["C", 0.65, 0.55, 0.3206], ["C", 0.55, 0.85, 0.3206], ["C", 0.85, 0.95, 0.3206], ["C", 0.75, 0.25, 0.3206], ["C", 0.05, 0.35, 0.3206], ["C", 0.95, 0.65, 0.3206], ["C", 0.25, 0.75, 0.3206], ["Si", 0.0, 0.0, 0.285], ["Si", 0.3, 0.1, 0.285], ["Si", 0.2, 0.4, 0.285], ["Si", 0.5, 0.5, 0.285], ["Si", 0.4, 0.8, 0.285], ["Si", 0.7, 0.9, 0.285], ["Si", 0.6, 0.2, 0.285], ["Si", 0.9, 0.3, 0.285], ["Si", 0.8, 0.6, 0.285], ["Si", 0.1, 0.7, 0.285], ["C", 0.25, 0.25, 0.2493], ["C", 0.35, 0.95, 0.2493], ["C", 0.45, 0.65, 0.2493], ["C", 0.55, 0.35, 0.2493], ["C", 0.65, 0.05, 0.2493], ["C", 0.75, 0.75, 0.2493], ["C", 0.85, 0.45, 0.2493], ["C", 0.95, 0.15, 0.2493], ["C", 0.05, 0.85, 0.2493], ["C", 0.15, 0.55, 0.2493], ["Si", 0.1, 0.2, 0.2137], ["Si", 0.2, 0.9, 0.2137], ["Si", 0.3, 0.6, 0.2137], ["Si", 0.4, 0.3, 0.2137], ["Si", 0.5, 1.0, 0.2137], ["Si", 0.6, 0.7, 0.2137], ["Si", 0.7, 0.4, 0.2137], ["Si", 0.8, 0.1, 0.2137], ["Si", 0.9, 0.8, 0.2137], ["Si", 1.0, 0.5, 0.2137], ["C", 0.15, 0.05, 0.1781], ["C", 0.45, 0.15, 0.1781], ["C", 0.35, 0.45, 0.1781], ["C", 0.65, 0.55, 0.1781], ["C", 0.55, 0.85, 0.1781], ["C", 0.85, 0.95, 0.1781], ["C", 0.75, 0.25, 0.1781], ["C", 0.05, 0.35, 0.1781], ["C", 0.95, 0.65, 0.1781], ["C", 0.25, 0.75, 0.1781], ["Si", 0.0, 0.0, 0.1425], ["Si", 0.3, 0.1, 0.1425], ["Si", 0.2, 0.4, 0.1425], ["Si", 0.5, 0.5, 0.1425], ["Si", 0.4, 0.8, 0.1425], ["Si", 0.7, 0.9, 0.1425], ["Si", 0.6, 0.2, 0.1425], ["Si", 0.9, 0.3, 0.1425], ["Si", 0.8, 0.6, 0.1425], ["Si", 0.1, 0.7, 0.1425], ["C", 0.25, 0.25, 0.1069], ["C", 0.35, 0.95, 0.1069], ["C", 0.45, 0.65, 0.1069], ["C", 0.55, 0.35, 0.1069], ["C", 0.65, 0.05, 0.1069], ["C", 0.75, 0.75, 0.1069], ["C", 0.85, 0.45, 0.1069], ["C", 0.95, 0.15, 0.1069], ["C", 0.05, 0.85, 0.1069], ["C", 0.15, 0.55, 0.1069], ["Si", 0.1038, 0.2024, 0.0694], ["Si", 0.2003, 0.904, 0.0722], ["Si", 0.2969, 0.6002, 0.0719], ["Si", 0.3969, 0.2977, 0.0684], ["Si", 0.503, 0.0004, 0.0698], ["Si", 0.6013, 0.6966, 0.0733], ["Si", 0.6993, 0.3963, 0.0717], ["Si", 0.7953, 0.0991, 0.0697], ["Si", 0.8974, 0.8013, 0.0721], ["Si", 0.0024, 0.4995, 0.0714], ["C", 0.1526, 0.05, 0.0346], ["C", 0.4523, 0.1467, 0.0307], ["C", 0.3406, 0.4545, 0.0332], ["C", 0.65, 0.548, 0.0377], ["C", 0.5531, 0.8409, 0.0379], ["C", 0.8443, 0.9459, 0.0336], ["C", 0.746, 0.2502, 0.0342], ["C", 0.0543, 0.3543, 0.032], ["C", 0.9489, 0.6515, 0.0383], ["C", 0.2481, 0.7528, 0.0383], ["Si", 0.9973, 0.0061, 0.0014], ["Si", 0.3054, 0.078, 0.9954], ["Si", 0.1882, 0.4363, 0.9928], ["Si", 0.4963, 0.5095, 0.0031], ["Si", 0.4031, 0.7898, 0.0049], ["Si", 0.7015, 0.8629, 0.9991], ["Si", 0.5957, 0.2239, 0.9931], ["Si", 0.899, 0.2954, 0.0008], ["Si", 0.8063, 0.5813, 0.0046], ["Si", 0.0911, 0.7243, 0.0049], ["Mg", 0.7459, 0.872, 0.7449], ["Al", 0.4826, 0.6327, 0.7365], ["O", 0.9995, 0.2039, 0.5212], ["O", 0.1439, 0.4539, 0.5484], ["O", 0.3405, 0.4453, 0.45], ["O", 0.3625, 0.4977, 0.6149], ["Mg", 0.0291, 0.4964, 0.4977], ["O", 0.8742, 0.3637, 0.5778], ["O", 0.4689, 0.2667, 0.8733], ["O", 0.0889, 0.667, 0.7979], ["O", 0.2323, 0.7168, 0.5978], ["O", 0.7383, 0.2393, 0.7268], ["Mg", 0.5529, 0.2885, 0.7554], ["Mg", 0.6435, 0.5129, 0.8103], ["Mg", 0.0662, 0.7677, 0.8553], ["O", 0.6517, 0.3083, 0.8087], ["O", 0.2867, 0.9551, 0.8175], ["O", 0.2722, 0.1591, 0.9528], ["Al", 0.8104, 0.3164, 0.6313], ["Al", 0.1318, 0.0472, 0.8169], ["O", 0.4864, 0.1497, 0.7153], ["Al", 0.7678, 0.701, 0.5923], ["O", 0.0048, 0.9535, 0.8448], ["Mg", 0.7569, 0.4331, 0.7163], ["O", 0.6726, 0.9992, 0.4853], ["O", 0.926, 0.9798, 0.4685], ["Al", 0.1169, 0.31, 0.818], ["Mg", 0.5712, 0.6667, 0.5107], ["Al", 0.6438, 0.0139, 0.9095], ["O", 0.6067, 0.5422, 0.4574], ["Mg", 0.3427, 0.8681, 0.9079], ["O", 0.384, 0.6514, 0.5296], ["Al", 0.9439, 0.6318, 0.7647], ["O", 0.4493, 0.6517, 0.9765], ["O", 0.9459, 0.4855, 0.728], ["O", 0.2028, 0.1795, 0.6858], ["O", 0.014, 0.969, 0.646], ["O", 0.7031, 0.9572, 0.6873], ["O", 0.0082, 0.67, 0.4661], ["Mg", 0.1445, 0.0638, 0.5224], ["O", 0.9416, 0.3316, 0.8249], ["O", 0.8293, 0.8619, 0.5705], ["O", 0.9148, 0.7631, 0.7253], ["O", 0.832, 0.4875, 0.489], ["Al", 0.2839, 0.6344, 0.6486], ["O", 0.1309, 0.5944, 0.9747], ["O", 0.2245, 0.7208, 0.8942], ["O", 0.2021, 0.3968, 0.7732], ["O", 0.3715, 0.6393, 0.7826], ["O", 0.7799, 0.0043, 0.7909], ["Al", 0.6443, 0.2942, 0.867], ["Al", 0.6551, 0.1289, 0.6897], ["O", 0.5507, 0.7989, 0.7419], ["Al", 0.3364, 0.0627, 0.6967], ["O", 0.6582, 0.2568, 0.5289], ["O", 0.7646, 0.7126, 0.9737], ["Al", 0.0465, 0.3053, 0.566], ["Mg", 0.3656, 0.8468, 0.7728], ["Mg", 0.8872, 0.495, 0.8502], ["O", 0.7382, 0.1301, 0.8717], ["O", 0.0579, 0.3589, 0.4491], ["Mg", 0.3371, 0.0971, 0.6003], ["Mg", 0.0873, 0.3076, 0.7265], ["O", 0.7557, 0.8689, 0.884], ["Al", 0.2273, 0.5508, 0.8019], ["O", 0.0454, 0.8614, 0.9762], ["Mg", 0.2937, 0.2791, 0.9019], ["O", 0.5389, 0.3763, 0.9754], ["Al", 0.7451, 0.4131, 0.5373], ["Al", 0.0758, 0.1419, 0.6473], ["O", 0.2049, 0.4097, 0.9398], ["Mg", 0.8302, 0.2037, 0.7868], ["Mg", 0.4007, 0.0979, 0.8462], ["O", 0.7136, 0.1636, 0.6345], ["O", 0.1446, 0.6674, 0.6805], ["Mg", 0.2942, 0.8276, 0.5435], ["O", 0.0653, 0.1606, 0.7765], ["O", 0.6991, 0.4776, 0.8754], ["O", 0.5848, 0.4898, 0.7458], ["O", 0.8105, 0.6155, 0.8023], ["O", 0.3558, 0.0311, 0.5407], ["O", 0.5166, 0.8241, 0.4575], ["Mg", 0.7993, 0.9671, 0.6299], ["O", 0.9244, 0.6566, 0.6156], ["O", 0.7602, 0.2439, 0.4482], ["Mg", 0.5355, 0.8434, 0.6726], ["O", 0.1508, 0.1813, 0.5943], ["O", 0.4339, 0.6487, 0.6808], ["O", 0.8523, 0.4432, 0.9763], ["O", 0.3485, 0.9177, 0.9744], ["O", 0.6779, 0.5701, 0.559], ["O", 0.6332, 0.7445, 0.6264], ["Mg", 0.7771, 0.6822, 0.9052], ["Mg", 0.5256, 0.1059, 0.5143], ["O", 0.7188, 0.453, 0.6542], ["O", 0.2033, 0.1843, 0.8506], ["Mg", 0.8166, 0.131, 0.504], ["O", 0.9722, 0.6167, 0.893], ["O", 0.2559, 0.7563, 0.4506], ["O", 0.6274, 0.9172, 0.9578], ["O", 0.4557, 0.155, 0.4519], ["O", 0.1763, 0.0605, 0.4533], ["O", 0.9493, 0.1501, 0.9762], ["O", 0.4848, 0.974, 0.8854], ["Al", 0.8232, 0.9832, 0.8455], ["O", 0.1905, 0.4669, 0.8544], ["Mg", 0.5571, 0.5551, 0.6327], ["Mg", 0.0895, 0.8517, 0.7024], ["Mg", 0.0433, 0.8132, 0.5987], ["O", 0.1006, 0.8771, 0.5387], ["O", 0.7513, 0.7442, 0.4805], ["Mg", 0.9579, 0.6069, 0.675], ["Mg", 0.9218, 0.8284, 0.5114], ["Al", 0.2836, 0.5608, 0.5672], ["O", 0.9671, 0.2802, 0.6577], ["Al", 0.1475, 0.5609, 0.9057], ["O", 0.4047, 0.9918, 0.6476], ["O", 0.6455, 0.1625, 0.9482], ["O", 0.2636, 0.924, 0.7242]]}, "definitions": "The barrier for holes is the channel's valence edge less the insulator's, and that for electrons is the insulator's conduction edge less the channel's. By our own rule, the glass's valence edge passes over one filled level for every 20 anions, which in oxides usually puts it 0.2 to 0.7 eV under the highest, and with nitrogen can put it further. Its conduction edge passes over up to as many empty levels that are spread over fewer than ten atoms.", "run_times": ["r²SCAN and HSE06 on the channel's crystal in our DFT code (8 atoms): 9 s on 16 vCPUs (AMD EPYC).", "melt, quench and vibrations of the glass with PET-MAD, 6 runs (132 atoms): 1,480 to 3,333 s each on 4 vCPUs (AMD EPYC, Intel Xeon).", "r²SCAN relaxation of the glass in our DFT code, 6 runs (132 atoms): 103 to 296 s each on 16 vCPUs (AMD EPYC).", "levels of the glass in our DFT code, once with HSE06 and twice with dielectric-dependent PBE0, 6 runs (132 atoms): 271 to 443 s each on 16 vCPUs (AMD EPYC).", "melt and quench of the insulator on the channel with PET-MAD, 10 runs (249 atoms): 792 to 1,650 s each on 16 vCPUs (AMD EPYC, Intel Xeon).", "r²SCAN relaxation of the stack in our DFT code, 10 runs (249 atoms): 67 to 174 s each on 16 vCPUs (AMD EPYC, Intel Xeon)."]}